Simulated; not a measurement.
{"formula": "PrRh2P2", "space_group": "P4/nmm", "property": "surface energy and work function", "of": {"face": "(1 0 1)", "termination": "P, with Rh at 0.10 Å beneath it as cut"}, "method": {"name": "r²SCAN on a slab", "program": "our DFT code", "known_error": "In our r²SCAN tests, work functions were 0.2 eV too low on average and up to 0.7 (37 faces of 16 crystals), and five elements' mean surface energies within 21% of measurement; compounds' are untested."}, "notes": ["The surface stress is rough: in our test on one face of a metal, it went from 0.8 to 1.9 N/m with the mesh and the thickness.", "The cut breaks 13.8 Pr–P (3.12 to 3.17 Å), 13.8 Pr–Rh (3.21 to 3.23 Å), 13.8 Rh–P (2.34 to 2.47 Å) and 4.6 Rh–Rh (2.95 Å) bonds per nm², for the two new faces together.", "The slab is bare and stoichiometric. A learned potential (PET-OMat) chose its cut and starting positions, from which r²SCAN relaxed it. A reconstruction may have been missed, and no other thickness was tried.", "The remaining notes are on the crystal's structure and ground state.", "Pr is calculated as trivalent, with its 4f electrons held in the core, so their moment and levels are left out. Its PAW file is pslibrary's, regenerated with an added f projector that was set by agreement with VASP."], "caution": "Some of these results are doubtful; see the notes after them.", "structure": {"origin_choice": 2, "cell": {"a": 4.173, "c": 9.573}, "sites": [["Pr", "2c", 0.25, 0.25, 0.258], ["Rh", "2a", 0.75, 0.25, 0], ["Rh", "2c", 0.25, 0.25, 0.6102], ["P", "2b", 0.75, 0.25, 0.5], ["P", "2c", 0.25, 0.25, 0.8626]], "relaxed_in": "r²SCAN", "starting_structure": "a calculated one from the Materials Project", "slab": {"atoms": 30, "thickness_A": 11.5, "surface_cell": {"a": 4.17, "b": 10.44, "gamma": 90.0}}}, "values": {"surface_energy_J_per_m2": 1.13, "work_function_eV": 4.4, "tensile_surface_stress_averaged_over_directions_N_per_m": 1.0, "outer_atoms_move_out_from_slab_middle_A": {"P": -0.32}}, "ground_state": {"method": "r²SCAN", "program": "our DFT code", "energy_above_hull_meV_per_atom": 8, "magnetic_order_without_4f_moments": "none"}, "notes_on_the_results": {"notes": ["The final run, on a finer mesh than the relaxation's, leaves forces of up to 0.12 eV/Å, so the moves are rough.", "Another cut of this face gives 1.23 J/m².", "The remaining notes are on the crystal's structure and ground state.", "Learned potentials relaxed some other structures of this formula and put them higher, and DFT didn't calculate them, so one may still be lower."]}, "run_times": {"this_property": ["The learned potential PET-OMat, first guess at the structure, which DFT may not use (10 atoms): 7 s on 4 vCPUs (AMD EPYC).", "The learned potential PET-OMat, screening and relaxations of candidate slabs, 3 runs (at most 112 atoms): from 36 s (1 face) to 4.0 min (13 faces) on 16 vCPUs (AMD EPYC), summing to 5.4 min.", "Our DFT code, r²SCAN relaxation in a fixed cell, 5 runs (cell with vacuum): from 19 s (20 atoms, 81 k-points, 5 steps) to 56 s (30 atoms, 36 k-points, 5 steps) on 16 vCPUs (AMD EPYC), summing to 3.5 min.", "Our DFT code, r²SCAN single point, 9 runs: from 8 s (10 atoms, 1,183 k-points) to 53 s (30 atoms, 78 k-points, cell with vacuum) on 16 vCPUs (AMD EPYC), summing to 4.5 min.", "Together these used 3.6 vCPU-hours.", "These runs were for 5 cuts of its faces together."]}}